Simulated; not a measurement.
{"formula": "Zn6Al", "space_group": "P4/nbm", "property": "optical response and colour of a metal", "method": {"name": "r²SCAN", "program": "dft", "known_error": "In our tests on 21 metals, its reflectance near 633 nm missed the measured one by 4 percentage points in the median, but by 19 to 28 in copper, TiN and AuAl₂, and in an earlier test by 38 in VN."}, "notes": ["The spectrum is that of independent particles, without local fields or spin–orbit coupling. The free electrons' damping isn't calculated, but taken as 0.1 eV. The transitions between bands are smeared by 0.1 eV, and their lifetimes, which would smooth peaks and dips, are left out.", "A reflectance is a flat surface's at normal incidence, and the colour is that of its mirror reflection in daylight. They and ε are means over polarisations. The film is free-standing and has that mean ε, and the sunlight is AM1.5G. The sphere is far smaller than the wavelength, and a value for a range is a mean over photon energy.", "The lowest plasmon is taken as the first energy at which ε₁ rises through zero with an ε₂ under 2, or under 5 if that zero is sharp. The strongest peak of energy loss can lie far higher. Over 8 eV ε₁ often grazes zero, so the plasmon can be many eV wide, and another zero could have counted. Its energy hasn't been tested against measurement."], "structure": {"origin_choice": 2, "cell": {"a": 5.152, "c": 8.201}, "sites": [["Zn", "4g", 0.25, 0.25, 0.1464], ["Zn", "8m", 0.0772, 0.9228, 0.3602], ["Al", "2c", 0.75, 0.25, 0]], "relaxed_in": "r²SCAN", "starting_structure": "a calculated one from the Alexandria database"}, "values": {"unscreened_plasma_energy_of_free_electrons_eV": 8.06, "least_unscreened_plasma_energy_over_polarisations_eV": 7.73, "polarisation_of_plasmon_and_onset": "none, as they are those of the mean ε", "lowest_plasmon_eV": 12.97, "interband_onset_eV": null, "reflectance_percent": {"450 nm": 90, "550 nm": 89, "633 nm": 88, "650 nm": 88}, "permittivity_at_633_nm": {"ε1": -49, "ε2": 25}, "interband_ε2": {"0.5 eV": 133, "0.75 eV": 95, "1 eV": 114, "1.25 eV": 84, "1.5 eV": 50, "2 eV": 23, "3 eV": 5.2, "5 eV": 1.3}, "plasmonic_quality_−ε1/ε2_at_633_nm": 1.9, "colour_CIELAB": {"L*": 96, "a*": 0, "b*": -1, "C*": 1}, "sunlight_absorbed_by_an_opaque_piece_percent": 12, "daylight_through_a_10_nm_film_percent": 10, "width_of_hyperbolic_range_eV": 0.0, "absorption_of_a_small_sphere_in_water_um2_per_um3": {"400 to 700 nm": 3.2, "700 to 1350 nm": 1.1}, "mean_interband_ε2_from_800_to_2500_nm": 91}, "ground_state": {"method": "r²SCAN", "program": "dft", "energy_above_hull_meV_per_atom": 122, "magnetic_order": "none"}, "notes_on_the_results": {"notes": ["The free electrons' plasma energy is 8.06 eV (8.2 across c and 7.7 along c). With the transitions between bands, the lowest plasmon lies at 12.97 eV, where the mean ε₁ rises through zero and ε₂, with the free electrons' part, is 0.60.", "The mean ε₂ of the transitions between bands is already over 1 at 0.3 eV, the lowest energy that is looked at, so no onset is given. A clear window, in which it stays under 1 just above the plasmon, is looked for only where the plasmon lies under 5 eV.", "At 633 nm, depending on the polarisation, it reflects 90% across c and 85% along c, a contrast of 6 points by the unrounded values.", "The absorption of a small sphere of it in water has no strong, clear peak between 0.5 and 5 eV, but rises to 70 μm² per μm³ by 5 eV. The sphere's plasmon needs ε₁ near −3.5 and a small ε₂."]}, "run_times": {"this_property": ["r²SCAN single point with independent-particle optics (14 atoms, 294 k-points, 147-point k-mesh for the optics, 143 bands, k·p interpolation between the k-points): 2.4 min on 4 vCPUs (Intel Xeon)."]}}